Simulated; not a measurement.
{"formula": "Ca3Au8Bi", "space_group": "R3m", "property": "optical response and colour of a metal", "method": {"name": "r²SCAN", "program": "dft", "known_error": "In our tests on 21 metals, its reflectance near 633 nm missed the measured one by 4 percentage points in the median, but by 19 to 28 in copper, TiN and AuAl₂, and in an earlier test by 38 in VN."}, "notes": ["The spectrum is that of independent particles, without local fields or spin–orbit coupling. The free electrons' damping isn't calculated, but taken as 0.1 eV. The transitions between bands are smeared by 0.1 eV, and their lifetimes, which would smooth peaks and dips, are left out.", "A reflectance is a flat surface's at normal incidence, and the colour is that of its mirror reflection in daylight. They and ε are means over polarisations. The film is free-standing and has that mean ε, and the sunlight is AM1.5G. The sphere is far smaller than the wavelength, and a value for a range is a mean over photon energy.", "r²SCAN puts the filled d bands of Au too high, so any transitions from them begin too low, in a true metal by some tenths of an eV.", "The lowest plasmon is taken as the first energy at which ε₁ rises through zero with an ε₂ under 2, or under 5 if that zero is sharp. The strongest peak of energy loss can lie far higher. Over 8 eV ε₁ often grazes zero, so the plasmon can be many eV wide, and another zero could have counted. Its energy hasn't been tested against measurement."], "values": {"unscreened_plasma_energy_of_free_electrons_eV": 3.01, "least_unscreened_plasma_energy_over_polarisations_eV": 2.2, "polarisation_of_plasmon_and_onset": "across c", "lowest_plasmon_eV": 9.35, "interband_onset_eV": null, "reflectance_percent": {"450 nm": 55, "550 nm": 56, "633 nm": 63, "650 nm": 63}, "permittivity_at_633_nm": {"ε1": -8.6, "ε2": 17}, "interband_ε2": {"0.5 eV": 77, "0.75 eV": 72, "1 eV": 63, "1.25 eV": 39, "1.5 eV": 27, "2 eV": 16, "3 eV": 9.5, "5 eV": 5.5}, "plasmonic_quality_−ε1/ε2_at_633_nm": 0.51, "colour_CIELAB": {"L*": 81, "a*": 4, "b*": 3, "C*": 5}, "sunlight_absorbed_by_an_opaque_piece_percent": 36, "daylight_through_a_10_nm_film_percent": 29, "width_of_hyperbolic_range_eV": 0.0, "absorption_of_a_small_sphere_in_water_um2_per_um3": {"400 to 700 nm": 20, "700 to 1350 nm": 4.1}, "mean_interband_ε2_from_800_to_2500_nm": 55}, "structure": {"cell": {"a": 5.609, "c": 28.168}, "sites": [["Ca", "3a", 0, 0, 0], ["Ca", "3a", 0, 0, 0.1291], ["Ca", "3a", 0, 0, 0.5135], ["Au", "3a", 0, 0, 0.3194], ["Au", "3a", 0, 0, 0.8184], ["Au", "9b", 0.1648, 0.8352, 0.4051], ["Au", "9b", 0.1687, 0.8313, 0.8989], ["Bi", "3a", 0, 0, 0.6341]], "relaxed_in": "r²SCAN", "starting_structure": "a calculated one from the Alexandria database"}, "ground_state": {"method": "r²SCAN", "program": "dft", "energy_above_hull_meV_per_atom": 70, "magnetic_order": "none"}, "notes_on_the_results": {"notes": ["The free electrons' plasma energy is 3.01 eV (3.3 across c and 2.2 along c). The plasmon is given for light polarised across c, where the crystal conducts best. That polarisation's ε₁ first rises through zero at 0.34 eV, but with an ε₂ of 89 that is too damped to count as a plasmon. The lowest zero that is sharp, or has little loss, is the plasmon at 9.35 eV.", "Up to 8 eV, the mean ε₂ of the transitions between bands has a local peak of 76 at 0.6 eV. For light polarised across c, the ε₂ of the transitions between bands is already over 1 at 0.3 eV, the lowest energy that is looked at, so no onset is given. A clear window, in which it stays under 1 just above the plasmon, is looked for only where the plasmon lies under 5 eV.", "The absorption of a small sphere of it in water has no strong, clear peak between 0.5 and 5 eV, but rises to 75 μm² per μm³ by 5 eV. The sphere's plasmon needs ε₁ near −3.5 and a small ε₂.", "From 0.86 eV to 0.97 eV, ε₁ is negative for one polarisation and positive for another. But to count as hyperbolic it has to be larger in size than ε₂ in both, and no such range is 0.05 eV wide. Within that stretch it comes nearest at 0.90 eV, where ε is −7.1 + 76i across c and 7.6 + 72i along c."]}, "run_times": {"this_property": ["r²SCAN single point with independent-particle optics (12 atoms, 256 k-points, 187 bands, k·p interpolation between the k-points): 2.0 min on 4 vCPUs (Intel Xeon)."]}}